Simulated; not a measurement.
{"formula": "NaClO3", "space_group": "P2_13", "property": "the electronic and static permittivities, Born charges and optical vibrations at Γ", "method": {"name": "the dielectric response, starting from the crystal as relaxed in revPBE", "program": "our DFT code", "run_in": "revPBE", "as_run": ["Our DFT code calculated the response to a field and the vibrations at Γ by perturbation theory in revPBE, for the relaxed crystal."], "by_quantity": ["birefringence: revPBE, of the electrons alone, at long wavelengths; in size", "refractive index: revPBE, of the electrons alone, at long wavelengths"], "in_general": "Perturbation theory gives the electronic permittivity and, except in most magnets, the Born charges. Where it can't take the ground state's functional, another stands in. Harmonic vibrations give the ions' part. Against measurements, r²SCAN's electronic permittivity was typically 5% off (HSE06's 2%), at worst 31% high or 66% low, and the top frequency 3%. Across 120 crystals, r²SCAN's static permittivity was typically 4% off below 20, and 21% above. Our DFT code gives the electrons' response and force constants. A repeat uses VASP. Our own scripts take slopes where runs give only forces or Berry phases, impose symmetry and sum rules, find the modes, and apply Gonze and Lee's formulas."}, "notes": ["Our DFT code calculated the response to a field and the vibrations at Γ by perturbation theory in revPBE, for the relaxed crystal."], "values": {"electronic_permittivity": 2.2, "static_permittivity": 6.6, "refractive_index": 1.484, "birefringence": 0, "lowest_optical_vibration_at_Γ_in_cm⁻¹": 63, "highest_vibration_at_Γ_without_the_longitudinal_shift_in_cm⁻¹": 930, "highest_vibration_at_Γ_with_the_longitudinal_shift_in_cm⁻¹": 969}, "structure": {"cell": {"a": 6.906}, "sites": [["Na", "4a", 0.0649, 0.0649, 0.0649], ["Cl", "4a", 0.4232, 0.4232, 0.4232], ["O", "12b", 0.0018, 0.188, 0.4041]], "relaxed_in": "revPBE", "starting_structure": "a measured one from the Crystallography Open Database"}, "notes_on_the_results": {"notes": ["Electronic permittivity ε∞, with the ions held: 2.20. Well below the gap and above the vibrations, the mean gives a refractive index of 1.484.", "Born charges in e, as means over directions: Na +1.18, Cl +2.07 (principal values +0.99, +2.61 and +2.61), O −1.08 (principal values −1.96, −0.69 and −0.60).", "Static permittivity, with the ions free and the cell held: 6.63. Of the 4.43 that the ions add to the mean, 1.26 comes from the vibration at 99 cm⁻¹ (kinetic energy 58% O and 41% Na), 1.06 from that at 136 cm⁻¹ (60% Na, 30% O and 10% Cl) and 0.60 from that at 111 cm⁻¹ (54% O, 24% Na and 22% Cl). The lowest vibration that adds 0.1 or more is at 71 cm⁻¹ (42% O, 30% Na and 28% Cl), and adds 0.35. The polar vibrations' mean frequency, weighted by what each adds and taken over inverse squares, is 109 cm⁻¹.", "Optical vibrations at Γ, without the longitudinal shift, run from 63 to 930 cm⁻¹, and number 57. The lowest one's kinetic energy is 52% O, 29% Cl and 19% Na, and the highest one's 61% O and 38% Cl. With the field that a long polar wave brings, the highest frequency in any direction is 969 cm⁻¹."]}, "run_times": {"this_calculation": ["Our DFT code, revPBE DFPT Γ-point phonons, permittivity and Born charges with their ground state (20 atoms, 32 k-points): 39 s on 16 vCPUs (AMD EPYC)."]}}